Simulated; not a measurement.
{"formula": "Au2Al2Sn", "space_group": "P6_3/mmc", "property": "relaxed structure and formation energy", "method": {"name": "r²SCAN", "program": "our DFT code", "known_error": "On alloys and other crystals with few anions or none in our tests, it missed measured formation enthalpies by 0.05 eV per atom and volumes by 1.5% on average. Its competing phases and elements may have used one too. Put on one zero, their energies agreed within 0.13 meV per atom in nine of ten, but about one magnetic run in fifty ended in another state."}, "notes": ["A learned potential took the relaxation's first steps, and DFT finished it. No distortion of lower symmetry was looked for, except any that an order of spins or orbitals brings, so the crystal may be unstable against one.", "The values with spin–orbit coupling rest on a further run, with no atom moved. All the others leave it out. In our tests on six compounds, our DFT code and VASP differed by 0.01 eV per atom on average in the coupling's effect on the formation energy.", "The hull is built from a list of measured and predicted phases of these elements, in the same method. Most of those were relaxed by a learned potential and then loosely by DFT, which in a few left the potential's cell as it was.", "In our tests the cohesive energies of 22 transition metals missed by 0.4 eV per atom on average, and a compound carries its elements' errors in proportion.", "The states at the Fermi level are averaged over about 0.1 eV.", "The formation energy is relative to fcc Au, fcc Al and grey Sn.", "Our list of phases has no other structure of this formula, so none was compared.", "r²SCAN puts grey tin, the reference for Sn, about 0.1 eV per atom too far below white tin, the metal (against the real difference in Mehl et al., arXiv:2010.07168). So a metal's formation energy can be about 0.1 eV too high for each Sn atom, as our fit to measured intermetallics also finds, with a wide scatter. That changes its energy above the hull only where elemental Sn is a competing phase."], "structure": {"cell": {"a": 4.252, "c": 12.71}, "sites": [["Au", "4f", "1/3", "2/3", 0.1334], ["Al", "4f", "1/3", "2/3", 0.5665], ["Sn", "2b", 0, 0, 0.25]], "relaxed_in": "r²SCAN", "before_relaxation": {"source": "a calculated one, made by putting other elements into a structure from the Materials Project or the Crystallography Open Database and relaxing it with the learned potential PET-OMat", "space_group": "P6_3/mmc", "cell": {"a": 4.288, "c": 12.903}, "sites": [["Au", "4f", "1/3", "2/3", 0.1339], ["Al", "4f", "1/3", "2/3", 0.5642], ["Sn", "2b", 0, 0, 0.25]]}}, "values": {"formation_energy_eV_per_atom": -0.333, "energy_above_hull_meV_per_atom": 9, "cohesive_energy_eV_per_atom": 3.79, "band_gap_eV": 0.0, "states_at_fermi_level_per_eV_per_atom": 0.25, "unenhanced_sommerfeld_coefficient_mJ_per_K2_per_mol_of_atoms": 0.6, "density_g_per_cm3": 9.46, "volume_Å3_per_atom": 19.9, "magnetic_order": "none", "formation_energy_with_spin_orbit_eV_per_atom": -0.367, "band_gap_with_spin_orbit_eV": 0.0, "states_at_fermi_level_with_spin_orbit_per_eV_per_atom": 0.24, "dimensions_of_bonding": 3, "is_polar": false, "nearest_neighbours_Å": {"Au–Al": 2.54, "Au–Sn": 2.87}, "neighbours": {"Au": "4 Al (1 at 2.54 and 3 at 2.60 Å), 3 Sn at 2.87 Å and 1 Au at 2.96 Å", "Al": "4 Au (1 at 2.54 and 3 at 2.60 Å), 3 Al at 2.98 Å and 3 Sn at 3.39 Å", "Sn": "6 Au at 2.87 Å and 6 Al at 3.39 Å"}, "lowest_mixture_of_other_formulas": [{"formula": "AuAl2", "space_group": "Fm-3m", "share_of_atoms": 0.6, "formation_energy_eV_per_atom": -0.483, "structure_is_from": "the Materials Project"}, {"formula": "AuSn", "space_group": "P6_3/mmc", "share_of_atoms": 0.4, "formation_energy_eV_per_atom": -0.13, "structure_is_from": "the Materials Project"}], "energy_above_that_mixture_meV_per_atom": 9}, "notes_on_the_results": {"notes": ["No lower state came from starting with parallel spins."]}, "run_times": {"relaxation_and_ground_state": ["Our DFT code, r²SCAN single point, 5 runs (10 atoms): from 7 s (192 k-points, light settings) to 20 s (576 k-points) on 4 vCPUs (AMD EPYC), summing to 64 s.", "Our DFT code, r²SCAN relaxation (10 atoms, 243 k-points, 5 steps): 14 s on 4 vCPUs (AMD EPYC).", "Our DFT code, r²SCAN single point with band energies (10 atoms, 243 k-points, bands at 128 k-points): 11 s on 16 vCPUs (AMD EPYC).", "Our DFT code, r²SCAN single point with density of states (10 atoms, 147 k-points, 1,176-point k-mesh for the density of states): 18 s on 4 vCPUs (AMD EPYC).", "Our DFT code, r²SCAN+SOC single point with density of states (10 atoms, 147 k-points, 1,176-point k-mesh for the density of states): 23 s on 16 vCPUs (Intel Xeon).", "Together these used 15 vCPU-minutes."]}}